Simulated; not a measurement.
{"material": "amorphous Fe₅₆Hf₁₈Si₁₆Ta₁₀", "nominal_atomic_percent": {"Fe": 56.0, "Hf": 18.0, "Si": 16.0, "Ta": 10.0}, "how_its_cells_were_made": "The learned potential PET-OMat-S 1.0 cooled 4 melts of about 100 atoms (starting temperature 2400 to 2500 K) at 27 to 28 K/ps, with its pressure corrected to DFT's, to 45% of their starting temperature, and then to 300 K in a few ps. VASP, in r²SCAN at one k-point, with collinear spin from a ferromagnetic start, then relaxed each glass's atoms and volume at 0 K. So fast a quench leaves more disorder than a real glass has, and the composition may really crystallise or unmix.", "cell": "Number 4 of 4. One cell's values scatter about the glass's.", "atoms_in_the_cell": {"Fe": 56, "Hf": 18, "Si": 16, "Ta": 10}, "structure": {"method": "A learned potential's quench, relaxed in r²SCAN by VASP.", "cubic_cell_side_angstrom": 11.228, "positions_angstrom": {"Fe": [[1.3, 2.05, 5.7], [9.48, 8.13, 6.89], [8.1, 0.99, 5.3], [4.38, 4.24, 3.9], [11.12, 9.13, 5.46], [9.3, 5.76, 6.23], [3.88, 9.06, 3.76], [6.43, 0.78, 3.14], [1.23, 4.24, 4.53], [3.03, 7.08, 7.33], [10.48, 0.14, 5.12], [3.88, 2.1, 4.95], [10.3, 1.71, 7.29], [7.39, 0.64, 7.6], [9.2, 0.18, 10.07], [9.96, 4.68, 4.29], [0.92, 11.21, 6.98], [3.43, 8.77, 1.27], [10.61, 9.87, 3.13], [0.22, 11.07, 9.43], [10.86, 2.08, 9.76], [10.19, 4.29, 8.52], [2.57, 10.92, 9.0], [10.86, 6.2, 10.93], [8.17, 3.38, 1.03], [4.69, 8.29, 5.93], [6.85, 9.42, 7.03], [4.67, 1.6, 1.1], [6.32, 8.06, 4.28], [10.54, 8.01, 1.4], [3.24, 1.05, 6.95], [8.21, 2.84, 3.36], [8.68, 9.87, 1.39], [7.4, 7.39, 2.29], [5.49, 2.01, 7.03], [6.18, 1.11, 9.87], [6.17, 3.11, 11.04], [3.35, 9.77, 7.14], [6.13, 3.76, 8.49], [2.74, 6.2, 4.82], [0.22, 0.85, 2.66], [7.7, 7.68, 8.65], [5.73, 4.18, 6.21], [8.2, 7.75, 0.21], [5.08, 8.8, 8.49], [10.36, 2.35, 4.59], [0.24, 5.85, 2.83], [1.18, 6.72, 9.07], [1.91, 10.53, 1.86], [3.38, 5.72, 9.42], [7.84, 5.29, 7.78], [9.88, 1.54, 0.7], [0.89, 4.31, 1.12], [10.46, 3.19, 2.35], [6.55, 5.31, 1.25], [1.48, 9.32, 10.88]], "Hf": [[8.19, 9.79, 4.62], [1.74, 1.36, 0.04], [10.05, 8.77, 10.04], [0.55, 6.38, 6.23], [1.45, 4.19, 9.79], [5.3, 10.98, 5.32], [2.27, 2.43, 2.88], [4.32, 10.64, 10.95], [4.68, 6.79, 2.66], [7.25, 5.24, 4.09], [8.31, 2.56, 9.4], [9.62, 7.37, 4.01], [5.48, 7.56, 11.02], [4.0, 2.43, 9.44], [7.14, 9.94, 9.87], [1.97, 10.94, 4.57], [1.48, 8.07, 3.05], [3.18, 4.19, 6.8]], "Si": [[10.13, 3.9, 11.03], [1.5, 1.85, 8.35], [7.42, 7.26, 6.16], [2.23, 8.42, 5.57], [10.96, 10.6, 0.69], [9.06, 0.67, 3.01], [3.11, 8.22, 9.55], [2.48, 5.25, 2.7], [10.02, 6.56, 8.54], [5.34, 5.04, 10.29], [4.04, 0.1, 2.8], [6.0, 3.16, 2.27], [10.97, 3.8, 6.38], [4.97, 6.11, 5.37], [5.05, 11.16, 8.18], [6.24, 2.52, 4.71]], "Ta": [[2.2, 6.64, 0.41], [9.24, 5.54, 1.71], [8.0, 5.46, 10.26], [0.9, 8.91, 7.91], [7.35, 0.95, 0.82], [9.5, 10.49, 7.52], [8.27, 3.24, 6.32], [6.04, 9.62, 2.15], [3.71, 4.06, 0.79], [5.45, 6.31, 7.99]]}}, "density": {"method": "The volume that VASP's r²SCAN gave after the learned potential's quench.", "known_error": "Against 31 measured amorphous metals it was 3% high on average, and its root-mean-square error in a change was 9%.", "g_per_cm3": 10.1}}